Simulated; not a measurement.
{"step": "Al(CH3)2Cl* → Al(CH3)2* + Cl*", "covered_by": "I*, 9 in the cell, or 6.4 a nm²", "face": "Al₃Ti(110)", "about": "Part of a network of reactions for the thermal atomic layer deposition of Al3Ti on itself. The slab was cut from the crystal at rev-vdW-DF2's lattice (a = 3.833, c = 8.610 Å), and is 8.1 Å thick, with its lowest 57% of atoms held and Al outermost. In rev-vdW-DF2 it had the lowest surface energy of 23 endings of 9 low-index faces that aren't polar, each in its smallest cell, at chemical potentials midway between those of the film's equilibria with its two neighbouring solids. In rev-vdW-DF2's tests of this slab with Cl, CO and an adatom, a finer k-mesh than the energies' moved an energy of adsorption by up to 0.03 eV (1.9%), a wider cell (where the site was the same) by 0.007 eV (0.5%), and more held layers by 0.07 eV (4.5%), where the percentages are of those energies' mean size.", "method": "Plane-wave PAW DFT in our DFT code. rev-vdW-DF2 made the structures and vibrations, from starts that learned potentials proposed, and r²SCAN+rVV10, optB88-vdW and RPBE are single points on those structures. optB88-vdW is close kin to rev-vdW-DF2, so their agreement shows little. RPBE has no dispersion, so it binds large fragments too weakly, to the slab and to each other. A star marks what is adsorbed. Energies are electronic, with no zero-point energy unless they say so. PET-MAD ran with D3 dispersion. The slab is Al66Ti18, with its lowest 48 atoms held, in a cell of 1.40 nm² by 27.5 Å, with a dipole correction. Its k-mesh is 2×2 shifted for structures and 3×3 shifted for energies, which are extrapolated from a Gaussian smearing of 0.2 eV. Each energy had a search for lower electronic states. rev-vdW-DF2's also tested for a magnet, and the other methods have spin only where it found one. In a bond or a structure the slab's atoms are marked (s) and the layer's (l), and z is from the slab's highest atom under the layer alone. Atoms count as bonded within 1.22 times the sum of their covalent radii plus 0.1 Å, and hollows of different stacking aren't told apart. Wavenumbers are with the slab held still, so by the reduced mass the stretch of a bond to one of its atoms is too low, by up to about half where that atom is much the lighter. The layer is held still too, so the stretch of a heavy atom's bond to one of its light atoms can be several times too low. The layer's copies are spectators, and whatever the equation names is added to them. Every structure has that same count, which stay whole on the slab but are arranged anew, and its energy is taken against the layer alone, as its own search arranged it, which needn't be the lowest way. What is added can squeeze the spectators into the rest of a small cell, which can cost more than on a wide face at this coverage. Only a metal atom that is added, bare or in a complex, may bond to spectators, and not if one of its ligands is their like. Any other bond to one counts as another species, and so as another step. Whether such a layer would form, or last at a process's temperature, isn't tested here. Each reactant and product is at its lowest found, in a cell of its own with the whole layer. But Al(CH3)2Cl* was sought by landing the free molecule, so a lower form may lie behind a barrier. A path may pass through such a form, and the values still count from the given one.", "the_layer_alone_in_rev-vdW-DF2": {"copies_by_their_bonds": {"I to 1 Al": 3, "I to 1 Al and 1 Ti": 2, "I to 2 Al and 1 Ti": 2, "I to 2 Al": 2}}, "search": "The learned potential PET-MAD began 18 scans and 40 guesses with the bonds half made, tried tops in 80 further arrangements of the spectators, and refined the lowest. DFT tried 2 of its lowest paths, and a lower one may exist. Moves between sites, of the spectators too, are taken to be faster than the step.", "known_errors": ["Against 15 barriers of small molecules on Ru, Rh, Ir and NiAl, derived from measurements (three are those of functionals that match molecular beams, one of them RPBE), the mean absolute error was 0.41 eV (46% of the mean size) in rev-vdW-DF2, 0.50 (55%) in r²SCAN+rVV10, 0.35 (39%) in optB88-vdW and 0.16 (18%) in RPBE. On average rev-vdW-DF2 put the 7 from the gas 0.56 eV (77%) too low, the 5 splittings on the surface 0.29 eV (31%) too low and the 3 recombinations 0.28 eV (22%) too high. In rev-vdW-DF2, 29 differences between them of over 0.2 eV (0.87 on average) were 58% off, and 86% had the right sign. So rev-vdW-DF2 missed our pass mark (0.2 eV and 25%, with differences under 50% off and 85% right in sign). RPBE met it. Trends between faces are barely tested. No measured case had a halogen, a precursor or a large ligand, or was on Mo or a silicide.", "In all 26 whole reactions that were checked against tabulated enthalpies (of metal halides, carbonyls and RuO₄), all four methods put the way from the gaseous precursor to the film too far uphill, by a mean 1.6 to 1.9 eV a molecule (47% to 57% of the mean size). Their spread doesn't show this error, and how it's shared among the steps is unknown.", "That check is of clean faces. Among spectators only two values were checked, water's binding among O on Ru and CO's barrier to burning among O on Rh (with 0.44 of a layer, against the measured 0.5), and the mean absolute error was 0.18 eV (20% of the mean size) in rev-vdW-DF2, 0.33 (37%) in r²SCAN+rVV10, 0.18 (21%) in optB88-vdW and 0.27 (30%) in RPBE. These are too few for a pass.", "A lower arrangement may exist. A fragment that is no step's reactant has seldom had such a start.", "Of 161 random states and tops on covered faces, a search twice as long from another seed found one lower by over 0.1 eV for 29 (18%), by 1.12 eV at most, and only a higher one for 25. It found one for 1 of the 2 that had none.", "In 14 random cases with no spin in the narrower cells, VASP's r²SCAN+rVV10 gave the saddles' heights over their two ends within 0.008 eV of this program's on average (1.0% of their mean size), and 0.04 eV at worst."], "outcome": "The top is a saddle that was converged on DFT's forces, with a negative curvature along its mode. DFT relaxations from its two sides gave the structures before and after it. Those could stop at 0.05 eV/Å, so either may be a shelf and no true minimum.", "top_above_the_reactants_eV": {"covered": {"r²SCAN+rVV10": 0.77, "optB88-vdW": 0.73, "RPBE": 0.94}}, "top_above_the_free_molecule_eV": {"covered": {"r²SCAN+rVV10": 0.19, "optB88-vdW": 0.16, "RPBE": 1.51, "signs": "agree"}}, "rates": {"about": "By transition-state theory, at kT/h over the highest in free energy of the top and the two sides, with no tunnelling, diffusion or count of equivalent paths. Where two fragments meet, a constant is per site, and is to be multiplied by both coverages. The adsorbate's atoms vibrate harmonically on a rigid slab, with imaginary modes and those under 50 cm⁻¹ raised to that, which understates the entropy of what is loosely bound. They leave out the layer's own vibrations and the entropy of its arrangements. The products apart have no energy here, so no rise to them is counted.", "°C": [200, 300, 400], "forward": {"rev-vdW-DF2_zero_point_change_to_the_top_eV": -0.01, "rev-vdW-DF2_prefactor_over_the_top_at_300_°C_per_s": "1.1e+12", "log10_rate_constant_per_s": {"rev-vdW-DF2": [4.0, 5.4, 6.4], "r²SCAN+rVV10": [3.9, 5.3, 6.3], "optB88-vdW": [4.3, 5.7, 6.6], "RPBE": [2.1, 3.8, 5.0], "range": [2.2, 1.9, 1.6], "range_without_RPBE": [0.4, 0.4, 0.3]}}, "from_the_gas": {"about": "Of an ideal gas that is trapped at every collision, and then either leaves or takes this step, on 15 sites a nm². It assumes a free way to where the path begins, which may be a ready hole in the layer, so the real chance may be orders of magnitude lower.", "collisions_per_site_and_s_at_10_Pa": [8400.0, 7600.0, 7000.0], "log10_chance_per_collision_if_the_way_in_is_free": {"rev-vdW-DF2": [-8.9, -8.2, -7.7], "r²SCAN+rVV10": [-8.3, -7.8, -7.4], "optB88-vdW": [-8.0, -7.5, -7.1], "RPBE": [-22.3, -19.3, -17.2], "range": [14.3, 11.8, 10.1], "range_without_RPBE": [0.9, 0.7, 0.6]}}}, "in_rev-vdW-DF2": {"apart": {"Al(CH3)2Cl*": "Cl to 1 Al; Al to a spectator's I", "Al(CH3)2*": "it lies clear of the slab; Al to a spectator's I (×2)"}, "along_the_path": {"before": {"eV_against_the_top_on_the_structures_mesh": -0.51, "parting_Al1–Cl10_Å": 2.18, "bonded": "it lies clear of the slab; Al to a spectator's I"}, "top": {"eV_against_the_top_on_the_structures_mesh": 0.0, "parting_Al1–Cl10_Å": 2.61, "bonded": "Cl to 1 Al and 1 Ti; Al to a spectator's I"}, "after": {"eV_against_the_top_on_the_structures_mesh": -0.51, "parting_Al1–Cl10_Å": 3.79, "bonded": "Cl to 2 Al and 1 Ti; Al to a spectator's I (×2)"}}, "at_the_top": {"bonds_to_the_slab_Å": {"Cl10–Al(s)": [2.4], "Cl10–Ti(s)": [2.9]}, "own_bonds_Å": {"Al1–C2": 1.96, "Al1–C6": 1.96, "Al1–Cl10": 2.61}, "bader_charge_e": -0.15, "bader_charges_e": {"Al1": 2.16, "C2": -0.72, "C6": -0.72, "Cl10": -0.9}, "work_function_eV": {"the_layer_alone": 5.03, "with_it": 4.8}, "wavenumbers_cm-1": "19 74 90 106 123 131 137 148 168 180 196 199 563 595 610 674 688 721 1170 1177 1389 1395 1397 1404 2921 2922 2987 3003 3036 3036", "to_the_nearest_spectators_Å": ["Al1–I(l) 2.76", "H5–I(l) 3.17", "Al1–I(l) 3.45"]}}, "notes": ["Al(CH3)2Cl* is bound differently on the clean face (Al to 4 Al and 1 Ti; Cl to 2 Al), so the two faces' values are of unlike states.", "The clean face's top is no saddle.", "The two faces' tops are bound in unlike ways, so their difference includes a change of path.", "Where a top lies below the reactants or the products, the barrier is only the rise to the higher of those.", "In RPBE the reactant lies above the free molecule at this structure, so barriers and rates from that state mean little there."], "doubts": ["Some of these results are doubtful; see the notes after them."], "notes_on_the_results": {"doubts": ["Al(CH3)2Cl*, with the layer, moves an atom of the slab by about 1.58 Å, so it doesn't simply lie on the face as that was cut.", "In rev-vdW-DF2 1 of 5 starts of Al(CH3)2Cl* didn't stay as they were. The lowest of those moved an atom of the surface by 1.9 Å, 0.07 eV above the given state.", "In rev-vdW-DF2 3 of 4 starts of Al(CH3)2Cl* on the clean face didn't stay as they were. The lowest of those became Al(CH3)Cl* + CH3*, 0.35 eV below the given state, which may be short-lived.", "In rev-vdW-DF2 2 of 5 starts of Al(CH3)2* didn't stay as they were. The lowest of those moved an atom of the surface by 1.9 Å, 0.57 eV above the given state.", "On a rigid slab the saddle has no imaginary mode, so its lowest one is left out of the rates.", "The top, with the layer, moves an atom of the slab by about 1.01 Å, so it doesn't simply lie on the face as that was cut."]}, "run_times": ["a search for a fragment's layers with the learned potential PET-MAD (102 atoms): 2,331 s on 16 vCPUs (AMD EPYC).", "anneals by molecular dynamics, and relaxations with a learned potential, and not DFT (93 atoms): 126 s on one shared H100.", "relaxations with a learned potential, and not DFT (93 atoms): 3 s on one shared H100.", "rev-vdW-DF2 relaxation of a slab in our DFT code, 5 runs (93 atoms): 80 to 191 s each on 16 vCPUs (AMD EPYC, Intel Xeon).", "rev-vdW-DF2 single point on a slab in our DFT code, with a search for lower electronic states, 4 runs (93 to 103 atoms): 29 to 701 s each on 16 vCPUs (AMD EPYC, Intel Xeon).", "a search for a fragment's poses with the learned potential PET-MAD (94 atoms): 1,115 s on 16 vCPUs (Intel Xeon).", "a search for a step's saddles with the learned potential PET-MAD, 2 runs (94 to 103 atoms): 1,293 to 1,915 s each on 16 vCPUs (Intel Xeon).", "a search for a fragment's poses among spectators with the learned potential PET-MAD (103 atoms): 727 s on 16 vCPUs (Intel Xeon).", "rev-vdW-DF2 search for a saddle and its ends in our DFT code, with the learned potential PET-MAD choosing the steps (103 atoms): 2,274 s on 16 vCPUs (Intel Xeon).", "r²SCAN+rVV10 single point on a slab in our DFT code, with a search for lower electronic states, 2 runs (93 to 103 atoms): 114 to 222 s each on 16 vCPUs (AMD EPYC).", "optB88-vdW single point on a slab in our DFT code, with a search for lower electronic states, 2 runs (93 to 103 atoms): 70 to 112 s each on 16 vCPUs (AMD EPYC).", "RPBE single point on a slab in our DFT code, with a search for lower electronic states, 2 runs (93 to 103 atoms): 44 to 140 s each on 16 vCPUs (AMD EPYC, Intel Xeon).", "rev-vdW-DF2 force constants of an adsorbate by finite differences in our DFT code, 2 runs (103 atoms): 351 to 1,158 s each on 16 vCPUs (AMD EPYC, Intel Xeon)."]}